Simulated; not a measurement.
{"formula": "Y3CrO6", "space_group": "R-3", "property": "magnetic ordering temperature, exchange couplings and magnons", "method": {"name": "r²SCAN+U (U = 1 eV on Cr) fit to collinear orders' energies, with a classical Monte Carlo", "program": "The DFT code and UppASD 6.0.2", "known_error": "On oxides and fluorides with a U it was mostly too low, and came within a quarter of the measured ordering temperature for 7 of 9 in our first test but only 1 of 11 in a second, where it gave 0.1 to 2 times the measured one, and it was far too high for a ferromagnetic iodide."}, "notes": ["These values belong to the calculated collinear order, which may well not be the real one, and another order would have others.", "The couplings are from the energies of collinear orders, with the relaxed crystal held. 13 runs were made, in cells of up to 40 atoms. The k-meshes have 18 to 54 points.", "The model leaves out anisotropy, which can hold a collinear order against a small gain.", "The Curie–Weiss temperature is much rougher than an ordering temperature, and can have the wrong sign where couplings compete.", "A coupling's neighbours are the number of such pairs that an atom of its first site has, on average.", "With the same couplings, quantum spins S would have mean-field and Curie–Weiss temperatures (S + 1)/S times as large as these classical ones.", "With a U the couplings and magnons may still be too strong. Classical spins order too low, which can hide that in the temperature.", "An element's sites are numbered as they come in the structure.", "The remaining notes are on the crystal's structure and ground state.", "In our tests on oxides, the gap in r²SCAN with a U missed measured ones by 0.5 eV on average, and was about as often too wide as too narrow.", "r²SCAN+U can choose the wrong magnetic order, or give one to a crystal that really has none."], "caution": "Some of these results are doubtful; see the notes after them.", "values": {"curie_temperature_K": null, "mean_field_temperature_K": null, "curie_weiss_temperature_K": 0.29, "model_keeps_the_order": false, "magnon_bandwidth_meV": null, "mean_spins_with_what_they_induce_μB": {"Cr1": 3.0, "Cr2": 3.0}, "chief_couplings": [{"pair": "Cr1–Cr2", "distance_Å": 5.33, "neighbours": 2, "J_meV": 0.01}, {"pair": "Cr1–Cr2", "distance_Å": 5.68, "neighbours": 6, "J_meV": -0.01}, {"pair": "Cr1–Cr1", "distance_Å": 6.46, "neighbours": 6, "J_meV": 0.02}, {"pair": "Cr1–Cr1", "distance_Å": 8.92, "neighbours": 6, "J_meV": 0.0}, {"pair": "Cr2–Cr2", "distance_Å": 6.46, "neighbours": 6, "J_meV": 0.02}, {"pair": "Cr2–Cr2", "distance_Å": 8.92, "neighbours": 6, "J_meV": 0.0}]}, "structure": {"cell": {"a": 9.345, "c": 10.662}, "sites": [["Y", "18f", 0.0426, 0.2676, 0.2017], ["Cr", "3a", 0, 0, 0], ["Cr", "3b", 0, 0, 0.5], ["O", "18f", 0.0279, 0.1841, 0.8868], ["O", "18f", 0.0284, 0.2021, 0.4031]], "relaxed_in": "r²SCAN+U (U = 1 eV on Cr)", "starting_structure": "a calculated one from the Alexandria database"}, "ground_state": {"method": "r²SCAN+U", "program": "dft", "energy_above_hull_meV_per_atom": 30, "magnetic_order": "ferromagnetic", "kind_of_order_is_decided_in_this_method": false}, "notes_on_the_results": {"notes": ["They are fitted to E = −Σ J e·e over pairs of unit vectors, so a positive J favours parallel spins. There are 6 couplings, out to 8.9 Å, which take in those of longer bonds. The fit misses the energies by 0.00 meV per spin, where those energies span 0.17 meV per spin. One of the orders lies 0.06 meV per spin below the calculated order.", "All of one atom's couplings add up to: Cr1 +0.08, Cr2 +0.08 meV.", "Cooled in UppASD, the model ends in another collinear order, 0.06 meV per spin below this order. That gain is 60.7% of the cooled state's energy. In that state the Cr1–Cr2 pairs at 5.33 Å that are parallel in this order have a mean cosine of −1.00, and the Cr1–Cr2 pairs at 5.68 Å that are parallel in this order have a mean cosine of −1.00.", "In a classical Monte Carlo (UppASD) the cooled state orders at 0.59 K, against 0.75 K in mean field. Since that state isn't the collinear order that was calculated, neither of its temperatures is given as a value.", "The remaining notes are on the crystal's structure and ground state.", "The magnetic order is undecided, since the lowest states are too close to rank with confidence."]}, "run_times": {"this_property": ["r²SCAN+U single point, 11 runs (40 atoms, spin-polarised): from 12 s (18 k-points) to 36 s (24 k-points) on 16 vCPUs (AMD EPYC), summing to 4.2 min.", "r²SCAN+U single point, 2 runs (20 atoms, 54 k-points, spin-polarised): 20 to 25 s each on 4 vCPUs (AMD EPYC).", "UppASD, classical Heisenberg Monte Carlo temperature scan with the model's ground state (2 spins and 20 couplings per cell, supercells of some thousands of spins): 51 s on 16 vCPUs (Intel Xeon).", "Together these used 83 vCPU-minutes."]}}